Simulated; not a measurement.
{"formula": "AuScTe2", "space_group": "P-42_1m", "property": "Bader charges", "method": {"name": "r²SCAN+rVV10, with Bader's analysis of the density", "program": "our DFT code", "known_error": "In our tests on over 100 crystals, our DFT code's and VASP's mean charges of an element differed by 0.01 e in the median, and by about 0.3 e at most, in perchlorates, where our DFT code's match a calculation with all the electrons."}, "notes": ["A Bader charge is not an oxidation state: in a salt it's usually smaller, and in an alloy it also counts how the atoms share the space.", "Our own script averages the atoms' charges, and gives any maximum of the density on a bond between two like atoms of a non-metal or metalloid to those atoms.", "The values leave out spin–orbit coupling.", "The remaining notes are on the crystal's structure and ground state.", "The ground state's two gaps alone don't show whether spin–orbit coupling has inverted the bands.", "Without spin–orbit coupling, a narrow gap in r²SCAN+rVV10 of a compound of Sb, Te, Hg or Tl can be too wide as well as too narrow.", "With spin–orbit coupling a gap in r²SCAN+rVV10 is usually too narrow, unless the bands are inverted, so it needn't be nearer the real one than the gap without."], "values": {"mean_charges_e": {"Au": -0.4, "Sc": 1.67, "Te": -0.63}, "mean_basin_volumes_Å3": {"Au": 25.6, "Sc": 11.9, "Te": 32.5}}, "structure": {"cell": {"a": 6.575, "c": 4.742}, "sites": [["Au", "2a", 0, 0, 0], ["Sc", "2c", 0, 0.5, 0.1677], ["Te", "4e", 0.1998, 0.6998, 0.6944]], "relaxed_in": "r²SCAN+rVV10", "starting_structure": "a calculated one from the Alexandria database"}, "ground_state": {"method": "r²SCAN+rVV10", "program": "our DFT code", "energy_above_hull_meV_per_atom": 61, "magnetic_order": "none"}, "run_times": {"this_property": ["Our DFT code, r²SCAN+rVV10 single point with Bader charges (8 atoms, 180 k-points): 22 s on 4 vCPUs (AMD EPYC)."]}}